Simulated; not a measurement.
{"formula": "Zn3P2", "space_group": "P4_2/nmc", "property": "relaxed structure and ground state", "method": {"name": "r²SCAN+D3", "program": "dft", "in_general": "The crystal is relaxed with density functional theory in a plane-wave PAW code, using r²SCAN+D3, with spin. That is r²SCAN, a meta-GGA functional, with the D3(BJ) correction for dispersion forces. DFT starts from a learned potential's guess (PET-MAD or PET-OMat) where that lies near the starting structure, and from the starting structure too where the guess goes far. A few collinear magnetic orders are tried wherever a moment survives, and the relaxation keeps the starting symmetry unless such an order lowers it. All this is at 0 K, for perfectly ordered crystals, without zero-point energy, spin–orbit coupling or a Hubbard U. D3 adds an attraction between pairs of atoms, whose strength goes by their elements and their numbers of neighbours. It is used with Becke–Johnson damping and without its three-body term. D4 has one, but its pair terms differ too, since they depend on charges and have other fitted numbers. In the binding between layers, chains or molecules, that difference outweighed the triples in about half of 38 crystals that we compared. For some elements the pairs' strength can change abruptly with the number of neighbours, which put steps of up to 75 meV per atom in the energies of their measured crystals as we scaled the cells. Such steps turned up with Cr, Mn, Fe, Co, Ni, Ge, Mo, Tc, Ru, Pd, In, Sn, W, Re, Tl and Pb, though seldom with some of them."}, "structure": {"origin_choice": 2, "cell": {"a": 7.978, "c": 11.257}, "sites": [["Zn", "8g", 0.25, 0.0316, 0.1345], ["Zn", "8g", 0.25, 0.5027, 0.3958], ["Zn", "8g", 0.25, 0.532, 0.8577], ["P", "4c", 0.75, 0.25, 0.0026], ["P", "4d", 0.25, 0.25, 0.4956], ["P", "8f", 0.0033, 0.9967, 0.25]], "relaxed_in": "r²SCAN+D3", "starting_structure": "a measured one from the Crystallography Open Database", "before_relaxation": {"space_group": "P4_2/nmc", "origin_choice": 2, "cell": {"a": 8.078, "c": 11.397}, "sites": [["Zn", "8g", 0.25, 0.0325, 0.1334], ["Zn", "8g", 0.25, 0.5033, 0.3962], ["Zn", "8g", 0.25, 0.5324, 0.8568], ["P", "4c", 0.75, 0.25, 0.0029], ["P", "4d", 0.25, 0.25, 0.4943], ["P", "8f", 0.0043, 0.9957, 0.25]]}}, "values": {"volume_Å3_per_atom": 17.91, "density_g_per_cm3": 4.79, "formation_energy_eV_per_atom": -0.257, "band_gap_eV": 0.68, "least_direct_gap_eV": 0.68, "magnetic_order": "none"}, "measured": ["Measured at an unlisted temperature: a = 8.078 Å and c = 11.397 Å (Zhurnal Strukturnoi Khimii 45, 889, 2004; COD 1539991). The relaxed volume is 3.7% smaller. In the measured cell, the relaxed fractional coordinates put every atom within 0.02 Å of its measured place."], "notes_on_the_results": {"notes": ["Relaxed Zn₃P₂: space group P4_2/nmc, 40 atoms in the primitive cell, 17.91 Å³ per atom, 4.79 g/cm³", "Neighbours: Zn1 has 4 P (1 at 2.34, 2 at 2.38 and 1 at 2.73 Å) and 3 Zn (1 at 2.95 and 2 at 3.01 Å) [ZnP₄ tetrahedron, uneven bonds, angles 102 to 117°]. Zn2 has 4 P (2 at 2.31 and 2 at 2.56 Å) and 5 Zn (1 at 2.95, 2 at 3.01 and 2 at 3.05 Å) [ZnP₄ tetrahedron, uneven bonds, angles 100 to 120°]. Zn3 has 4 P (1 at 2.34, 2 at 2.37 and 1 at 2.73 Å) [ZnP₄ tetrahedron, uneven bonds, angles 101 to 117°]. P1 has 6 Zn (2 at 2.31, 2 at 2.34 and 2 at 2.73 Å). P2 has 6 Zn (2 at 2.31, 2 at 2.34 and 2 at 2.73 Å). P3 has 6 Zn (2 at 2.37, 2 at 2.38 and 2 at 2.56 Å).", "Formation energy: −0.257 eV per atom, from hcp Zn (space group P6_3/mmc) and black P (space group Cmce; measured enthalpies usually start from red P or else from white P, which lies higher).", "Magnetism: no moments survive from a start with parallel spins.", "Band gap (r²SCAN+D3): 0.68 eV, direct, at Γ."]}, "run_times": {"this_calculation": ["The learned potential PET-MAD, first guess at the structure, which DFT may not use (40 atoms): 10 s on 4 vCPUs (AMD EPYC).", "r²SCAN+D3 single point, 2 runs (40 atoms): 13 s (64 k-points) and 20 s (18 k-points, spin-polarised) on 16 vCPUs (AMD EPYC).", "r²SCAN+D3 relaxation (40 atoms, 36 k-points, 5 steps): 54 s on 16 vCPUs (AMD EPYC).", "r²SCAN+D3 single point with band energies, 2 runs (40 atoms, 36 k-points): 11 s (bands at 4 k-points) and 36 s (bands at 42 k-points) on 16 vCPUs (AMD EPYC).", "s-dftd3, D3 dispersion energies at several volumes (40 atoms): 1 s on 4 vCPUs (AMD EPYC).", "Together these used 36 vCPU-minutes."]}}